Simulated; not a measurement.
{"formula": "PrIr4B4", "space_group": "P4_2/n", "property": "orbital make-up of the electronic states", "method": {"name": "r²SCAN, with Löwdin's projections of the states", "program": "our DFT code", "known_error": "In our tests on 61 crystals, our DFT code and VASP agreed within 0.05 eV on a centre and 1 point on a share nine times in ten, but another choice of orbitals often changes a share by 10 to 60% of itself, and typically moves a centre by 0.1 eV, or by 0.3 for an early metal's d and 0.7 for a metal's p."}, "notes": ["Our DFT code projects the states on free atoms' orbitals, made orthogonal by Löwdin's method, and our own script averages over energy, so counts and shares are approximate.", "A shell's centre is the mean energy of the middle 80% of its filled states, over all its element's atoms, and its marks are the means around their 10% and 90% points. Its count includes its share of the bonds, so a formally empty shell has one too.", "Energies are from the Fermi level, and states are counted down to −12 eV, or −17 for Pr 5d and B 2p. A shell may have gaps between its marks, so its centre is a mean and needn't be a level. Weight in a distant band can pull a mark far out, and the centre too.", "Densities of states are of both spins, and are converged to about 5%, except beside narrow peaks and in dips. Those at the Fermi level are averaged over about 0.1 eV, so beside a steep edge they take in its tail.", "The rest of the states lies in shells that aren't named, such as most elements' outer s, or in no orbital, as between the atoms. Most metals' empty p shells aren't projected on, so their neighbours' counts and shares take in part of that weight.", "The d shell of Pr is wide enough to take in part of the neighbours' states, so its weight in the filled states and at the Fermi level can be too high.", "These states are calculated without spin–orbit coupling, which would split Ir 5d.", "The remaining notes are on the crystal's structure and ground state.", "Pr is calculated as trivalent, with its 4f electrons held in the core, so their moment and levels are left out. Its PAW file is pslibrary's, regenerated with an added f projector that was set by agreement with VASP.", "The ground state's values with spin–orbit coupling are our DFT code's without it, plus the changes that VASP finds in r²SCAN, since our DFT code can't add it with our PAW files that hold 4f electrons in the core."], "values": {"filled_shells": {"Pr 5d": {"electrons_per_atom": 2.1, "centre_eV": -3.44, "lower_mark_eV": -8.7, "upper_mark_eV": -0.6}, "Ir 5d": {"electrons_per_atom": 7.8, "centre_eV": -4.02, "lower_mark_eV": -7.2, "upper_mark_eV": -1.3}, "B 2p": {"electrons_per_atom": 2.5, "centre_eV": -5.29, "lower_mark_eV": -8.8, "upper_mark_eV": -2.0}}, "states_at_the_fermi_level_per_eV_per_atom": 0.26, "mean_states_per_eV_per_atom_in_ranges_from_the_fermi_level": {"−1.5 to 0 eV": 0.39, "−0.3 to 0 eV": 0.34, "0 to 0.3 eV": 0.24, "0 to 1.5 eV": 0.35}, "shares_at_the_fermi_level_percent": {"Ir 5d": 62, "B 2p": 17, "Pr 5d": 13, "the rest": 8}, "states_at_the_fermi_level_per_eV_per_atom_of_its_element": {"Pr 5d": 0.3, "Ir 5d": 0.36, "B 2p": 0.096}}, "structure": {"origin_choice": 2, "cell": {"a": 7.688, "c": 3.962}, "sites": [["Pr", "2a", 0.25, 0.25, 0.25], ["Ir", "8g", 0.0905, 0.6409, 0.1426], ["B", "8g", 0.0292, 0.9081, 0.1437]], "relaxed_in": "r²SCAN", "starting_structure": "a calculated one from the Materials Project"}, "ground_state": {"method": "r²SCAN", "program": "our DFT code", "energy_above_hull_meV_per_atom": 0, "magnetic_order_without_4f_moments": "none"}, "notes_on_the_results": {"notes": ["Within 1.5 eV of the Fermi level the density of states, per eV and atom and averaged over about 0.1 eV, is highest (0.65) at −1.20 eV. Within 1.5 eV of the Fermi level it is lowest (0.14) at −0.85 eV."]}, "run_times": {"this_property": ["Our DFT code, r²SCAN single point with density of states (18 atoms, 225 k-points, 1,377-point k-mesh for the density of states): 35 s on 16 vCPUs (AMD EPYC)."]}}